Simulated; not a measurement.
{"formula": "Co3CrO8", "space_group": "Cc", "property": "a calculation that gave no result", "of": {"calculation": "magnetocrystalline anisotropy", "settings": {"functional": "r2SCAN", "self-consistent": false}}, "method": {"name": "magnetocrystalline anisotropy, for the crystal as relaxed in r²SCAN+U (U = 2.3 eV on Co and 1 eV on Cr)", "program": "dft"}, "notes": ["The remaining notes are on the crystal's structure and ground state.", "In our tests on oxides, the gap in r²SCAN with a U missed measured ones by 0.5 eV on average, and was about as often too wide as too narrow.", "r²SCAN+U can choose the wrong magnetic order, or give one to a crystal that really has none.", "With a U, an order of the d orbitals can distort a crystal far more than it really does."], "caution": "The crystal's structure or ground state is in some doubt; see the notes after the results.", "structure": {"cell": {"a": 5.56, "b": 9.651, "c": 8.616, "beta": 90.52}, "sites": [["Co", "4a", 0, 0.0836, 0], ["Co", "4a", 0.0043, 0.4157, 0.4972], ["Co", "4a", 0.2508, 0.1678, 0.4997], ["Cr", "4a", 0.2507, 0.3322, 0.2197], ["O", "4a", 0.0013, 0.4145, 0.1078], ["O", "4a", 0.0037, 0.0831, 0.6066], ["O", "4a", 0.0286, 0.2579, 0.3731], ["O", "4a", 0.2479, 0.3348, 0.6092], ["O", "4a", 0.2491, 0.1664, 0.1087], ["O", "4a", 0.2528, 0.4806, 0.3727], ["O", "4a", 0.2536, 0.0012, 0.8907], ["O", "4a", 0.4713, 0.2597, 0.3764]], "relaxed_in": "r²SCAN+U (U = 2.3 eV on Co and 1 eV on Cr)", "starting_structure": "a calculated one from the Materials Project"}, "ground_state": {"method": "r²SCAN+U", "program": "dft", "energy_above_hull_meV_per_atom": 200, "magnetic_order": "antiferromagnetic", "kind_of_order_is_decided_in_this_method": false}, "notes_on_the_results": {"notes": ["The anisotropy is not settled, since the spins' response to spin–orbit coupling comes out unstable. An unstable response may be the method's fault, or the calculated collinear order may be no minimum.", "The remaining notes are on the crystal's structure and ground state.", "The crystal's relaxation began in space group P6_3mc with 24 atoms in the primitive cell, and didn't keep that symmetry.", "The magnetic order is undecided, since the lowest states are too close to rank with confidence.", "The magnetic order is in doubt, since the runs that ranked the orders may have filled the orbitals differently."]}, "run_times": {"this_calculation": ["r²SCAN single point with force-theorem magnetic anisotropy, stopped by an error, 3 runs (24 atoms, 75 k-points, spin-polarised): 2.2 to 3.7 min each on 16 vCPUs (AMD EPYC), summing to 8.2 min."]}}